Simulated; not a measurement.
{"formula": "CrN", "space_group": "Fm-3m", "property": "the electronic and static permittivities, Born charges and optical vibrations at Γ", "method": {"name": "the dielectric response, starting from the crystal as relaxed in r²SCANh", "program": "our DFT code", "run_in": "r²SCAN+U, with PBEsol+U's ε∞", "as_run": ["A magnet's response isn't set up here in r²SCANh, and r²SCAN gave no gap of 0.3 eV or more, so the crystal was relaxed again in r²SCAN+U, with a U of 1 eV on Cr. Its cell is then 1.2% larger, and its gap on the k-mesh is 0.65 eV."], "in_general": "Perturbation theory gives the electronic permittivity and, except in most magnets, the Born charges. Where it can't take the ground state's functional, another stands in. Harmonic vibrations give the ions' part. Against measurements, r²SCAN's electronic permittivity was typically 5% off (HSE06's 2%), at worst 31% high or 66% low, and the top frequency 3%. Across 120 crystals, r²SCAN's static permittivity was typically 4% off below 20, and 21% above. Our DFT code gives the electrons' response and force constants. A repeat uses VASP. Our own scripts take slopes where runs give only forces or Berry phases, impose symmetry and sum rules, find the modes, and apply Gonze and Lee's formulas."}, "caution": "Some of these results are doubtful; see the notes after them.", "structure": {"cell": {"a": 4.146}, "sites": [["Cr", "4a", 0, 0, 0], ["N", "4b", 0.5, 0.5, 0.5]], "relaxed_in": "r²SCANh", "starting_structure": "a measured one from the Crystallography Open Database"}, "values": {"electronic_permittivity": "20.47 (in PBEsol+U, on the structure from r²SCAN+U)", "static_permittivity": 48.4, "refractive_index": "4.524 (in PBEsol+U, on the structure from r²SCAN+U)", "birefringence": "0 (in PBEsol+U, on the structure from r²SCAN+U)", "lowest_optical_vibration_at_Γ_in_cm⁻¹": "400 (in r²SCAN+U)", "highest_vibration_at_Γ_without_the_longitudinal_shift_in_cm⁻¹": "400 (in r²SCAN+U)", "highest_vibration_at_Γ_with_the_longitudinal_shift_in_cm⁻¹": 615}, "notes_on_the_results": {"notes": ["A magnet's response isn't set up here in r²SCANh, and r²SCAN gave no gap of 0.3 eV or more, so the crystal was relaxed again in r²SCAN+U, with a U of 1 eV on Cr. Its cell is then 1.2% larger, and its gap on the k-mesh is 0.65 eV.", "Our DFT code calculated the vibrations at Γ and the Born charges in r²SCAN+U, from the forces and the Berry phases with atoms moved, for the relaxed crystal, in its magnetic order and averaged over that order's domains. Perturbation theory here doesn't take that functional with spin, so the electronic permittivity is PBEsol+U's, on the same structure. HSE06 gave no electronic permittivity. The response to a field didn't converge with the k-points of our usual mesh, and no finer one was run. So PBEsol stood in, with a U of 2.8 eV on Cr. In our tests PBEsol+U's value was 8 to 34% above HSE06's in seven magnets, so it doesn't compare well with another crystal's in HSE06.", "Electronic permittivity ε∞, with the ions held: 20.47. Well below the gap and above the vibrations, the mean gives a refractive index of 4.524.", "Born charges in e, as means over directions: Cr +4.25, N −4.25.", "Static permittivity, with the ions free and the cell held: 48.4. The ions' part comes from the vibration at 400 cm⁻¹, whose kinetic energy is 79% N and 21% Cr.", "Optical vibrations at Γ, without the longitudinal shift, in cm⁻¹: 400* (×3). Those marked * are infrared-active. With the field that a long polar wave brings, the highest frequency in any direction is 615 cm⁻¹.", "For comparison, the crystal was relaxed again and calculated wholly in PBEsol, with a U of 2.8 eV on Cr. Its volume there is 1.4% smaller. That gives a mean electronic permittivity of 20.28 and a static one of 51.8, with the lowest vibration at 396 cm⁻¹."], "on_the_method": {"caveats": ["Our DFT code calculated the vibrations at Γ and the Born charges in r²SCAN+U, from the forces and the Berry phases with atoms moved, for the relaxed crystal, in its magnetic order and averaged over that order's domains. Perturbation theory here doesn't take that functional with spin, so the electronic permittivity is PBEsol+U's, on the same structure. HSE06 gave no electronic permittivity. The response to a field didn't converge with the k-points of our usual mesh, and no finer one was run. So PBEsol stood in, with a U of 2.8 eV on Cr. In our tests PBEsol+U's value was 8 to 34% above HSE06's in seven magnets, so it doesn't compare well with another crystal's in HSE06."]}}, "run_times": {"this_calculation": ["Our DFT code, r²SCAN single point, 3 runs (8 atoms, spin-polarised): from 12 s (120 k-points) to 46 s (640 k-points) on 4 vCPUs (Intel Xeon), summing to 96 s.", "Our DFT code, r²SCAN relaxation (8 atoms, 240 k-points, spin-polarised, 6 steps): 26 s on 16 vCPUs (Intel Xeon).", "Our DFT code, r²SCAN+U single point, 3 runs (8 atoms, spin-polarised): from 13 s (120 k-points) to 51 s (640 k-points) on 4 vCPUs, summing to 81 s.", "Our DFT code, r²SCAN+U relaxation (8 atoms, 240 k-points, spin-polarised, 7 steps): 19 s on 16 vCPUs (AMD EPYC).", "Our DFT code, r²SCAN+U single point with band energies (8 atoms, 540 k-points, bands at 295 k-points, spin-polarised): 11 s on 16 vCPUs (AMD EPYC).", "Our DFT code, r²SCAN+U single point with band energies, 3 runs (8 atoms, 540 k-points, spin-polarised): from 18 s (bands at 10 k-points) to 22 s (bands at 63 k-points) on 4 vCPUs (AMD EPYC), summing to 61 s.", "Our DFT code, r²SCAN+U finite-difference Γ-point phonons with their ground state (8 atoms, 320 k-points, spin-polarised): 2.1 min on 16 vCPUs (Intel Xeon).", "Our DFT code, r²SCAN+U single point with Berry-phase polarisation, 5 runs (8 atoms, 819 k-points, spin-polarised): 54 s to 2.8 min each on 4 vCPUs, summing to 7.5 min.", "Our DFT code, r²SCAN+U single point with Berry-phase polarisation, 2 runs (8 atoms, 819 k-points, spin-polarised): 49 to 58 s each on 16 vCPUs (AMD EPYC).", "Our DFT code, HSE06 single point (8 atoms, 108 k-points, spin-polarised): 43 s on 16 vCPUs (Intel Xeon).", "Our DFT code, HSE06 DFPT permittivity and Born charges with their ground state (8 atoms, 108 k-points, spin-polarised): 11 min on 16 vCPUs (Intel Xeon).", "Our DFT code, PBEsol+U single point, 21 runs (8 atoms, spin-polarised): from 2 s (80 k-points, light settings) to 48 s (640 k-points) on 4 vCPUs, summing to 3.7 min.", "Our DFT code, PBEsol+U search for the lowest filling of the orbitals, 3 runs (8 atoms, 32 k-points, spin-polarised, light settings): 1 to 4 s each on 4 vCPUs, summing to 9 s.", "Our DFT code, PBEsol+U single point with band energies, 2 runs (8 atoms, 540 k-points, spin-polarised): 7 s (bands at 295 k-points) and 9 s (bands at 301 k-points) on 16 vCPUs (AMD EPYC).", "Our DFT code, PBEsol+U single point with band energies, 5 runs (8 atoms, 540 k-points, spin-polarised): from 21 s (bands at 28 k-points) to 26 s (bands at 43 k-points) on 4 vCPUs (Intel Xeon), summing to 2.0 min.", "Our DFT code, PBEsol+U DFPT permittivity and Born charges with their ground state (8 atoms, 540 k-points, 7,280-point k-mesh for the field's response in a reduced basis, spin-polarised): 6.2 min on 32 vCPUs (AMD EPYC).", "Our DFT code, PBEsol+U relaxation (8 atoms, 240 k-points, spin-polarised, 8 steps): 78 s on 4 vCPUs (Intel Xeon).", "Our DFT code, PBEsol+U DFPT Γ-point phonons, permittivity and Born charges with their ground state (8 atoms, 540 k-points, 6,048-point k-mesh for the field's response in a reduced basis, spin-polarised): 5.6 min on 32 vCPUs (AMD EPYC).", "Together these used 12 vCPU-hours."]}}